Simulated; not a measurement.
{"formula": "Zn4B6O12Te", "space_group": "I-43m", "property": "orbital make-up of the electronic states", "method": {"name": "r²SCAN, with Löwdin's projections of the states", "program": "our DFT code", "known_error": "In our tests on 61 crystals, our DFT code and VASP agreed within 0.05 eV on a centre and 1 point on a share nine times in ten, but another choice of orbitals often changes a share by 10 to 60% of itself, and typically moves a centre by 0.1 eV, or by 0.3 for an early metal's d and 0.7 for a metal's p."}, "notes": ["Our DFT code projects the states on free atoms' orbitals, made orthogonal by Löwdin's method, and our own script averages over energy, so counts and shares are approximate.", "A shell's centre is the mean energy of the middle 80% of its filled states, over all its element's atoms, and its marks are the means around their 10% and 90% points. Its count includes its share of the bonds, so a formally empty shell has one too.", "What a shell has below the lowest energy that is counted, as in the 2s bands of N, O and F, is left out, so its count can be short.", "In our tests against measurement (in arXiv:1505.05245 and arXiv:2007.11150), r²SCAN put the d states of Zn and Cd 1.6 to 3.2 eV too high.", "Energies are from the valence-band top, and states are counted down to −12 eV, or −17 for Zn 3d and Te 5s. A shell may have gaps between its marks, so its centre is a mean and needn't be a level. Weight in a distant band can pull a mark far out, and the centre too.", "The shares of the highest filled and the lowest empty state are means over any states that are degenerate with them. Those within 0.3 eV can differ, since a flatter band nearby can outweigh that state.", "These states are calculated without spin–orbit coupling, which would split Te 5p.", "The remaining notes are on the crystal's structure and ground state.", "The gap in r²SCAN is typically 20 to 30% too narrow, by our tests.", "With spin–orbit coupling a gap in r²SCAN is usually too narrow, so it needn't be nearer the real one than the gap without."], "caution": "Some of these results are doubtful; see the notes after them.", "values": {"filled_shells": {"Zn 3d": {"electrons_per_atom": 10.0, "centre_eV": -4.68, "lower_mark_eV": -5.7, "upper_mark_eV": -2.7}, "B 2p": {"electrons_per_atom": 1.1, "centre_eV": -6.39, "lower_mark_eV": -8.6, "upper_mark_eV": -3.1}, "O 2p": {"electrons_per_atom": 5.0, "centre_eV": -3.85, "lower_mark_eV": -8.2, "upper_mark_eV": -1.0}, "Te 5s": {"electrons_per_atom": 1.8, "centre_eV": -10.04, "lower_mark_eV": -10.1, "upper_mark_eV": -7.0}, "Te 5p": {"electrons_per_atom": 5.1, "centre_eV": -0.98, "lower_mark_eV": -4.4, "upper_mark_eV": -0.1}}, "shares_within_0.3_eV_of_the_valence_band_top_percent": {"Te 5p": 54, "O 2p": 31, "Zn 3d": 9, "the rest": 6}, "shares_within_0.3_eV_of_the_conduction_band_bottom_percent": {"Te 5s": 9, "O 2p": 8, "B 2p": 1, "the rest": 82}, "shares_of_the_highest_filled_state_percent": {"Te 5p": 48, "O 2p": 39, "Zn 3d": 8, "the rest": 5}, "shares_of_the_lowest_empty_state_percent": {"Te 5s": 9, "O 2p": 6, "the rest": 85}}, "structure": {"cell": {"a": 7.751}, "sites": [["Zn", "8c", 0.1872, 0.1872, 0.1872], ["B", "12d", 0.25, 0.5, 0], ["O", "24g", 0.145, 0.145, 0.4334], ["Te", "2a", 0, 0, 0]], "relaxed_in": "r²SCAN", "starting_structure": "a guess, made by putting other elements into another crystal's structure, and relaxing or resizing it with learned potentials"}, "ground_state": {"method": "r²SCAN", "program": "our DFT code", "energy_above_hull_meV_per_atom": 1, "magnetic_order": "none"}, "notes_on_the_results": {"notes": ["The rest of the states lies in shells that aren't named, such as most elements' outer s, or in no orbital, as between the atoms. At the conduction-band bottom it is so large that the named shells are a poor description. Most metals' empty p shells aren't projected on, so their neighbours' counts and shares take in part of that weight."]}, "run_times": {"this_property": ["Our DFT code, r²SCAN single point with density of states (23 atoms, 5×5×5 k-mesh, 10×10×10 k-mesh for the density of states): 17 s on 16 vCPUs (AMD EPYC)."]}}